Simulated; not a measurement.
{"formula": "Ni3MnS4", "space_group": "P-43m", "property": "relaxed structure and formation energy", "method": {"name": "r²SCAN", "program": "dft", "known_error": "On magnetic metals in our tests, it missed measured formation enthalpies by 0.08 eV per atom and volumes by 2% on average. Its competing phases and elements may have used any of our builds. Put on one zero, their energies agreed within 0.13 meV per atom in nine of ten, but about one magnetic run in fifty ended in another state."}, "notes": ["A learned potential took the relaxation's first steps, and DFT finished it. No distortion of lower symmetry was looked for, except any that an order of spins or orbitals brings, so the crystal may be unstable against one.", "The hull is built from a list of measured and predicted phases of these elements, in the same method. Most of those were relaxed by a learned potential and then loosely by DFT, which in a few left the potential's cell as it was.", "In our tests the cohesive energies of 22 transition metals missed by 0.4 eV per atom on average, and a compound carries its elements' errors in proportion.", "The states at the Fermi level are averaged over about 0.1 eV.", "Our list of phases has no other structure of this formula, so none was compared.", "Without a U, r²SCAN can turn an insulating sulfide or selenide with moments into a metal, as r²SCAN did GaV₄S₈ in our tests, though most such metals had no gap in HSE06 either.", "r²SCAN can give a metal moments that are too large, or that the real one lacks, and can choose the wrong order."], "caution": "Some of these results are doubtful; see the notes after them.", "structure": {"cell": {"a": 5.134}, "sites": [["Ni", "3c", 0, 0.5, 0.5], ["Mn", "1b", 0.5, 0.5, 0.5], ["S", "4e", 0.2563, 0.2563, 0.2563]], "relaxed_in": "r²SCAN", "before_relaxation": {"source": "a calculated one from the Alexandria database", "space_group": "P-43m", "cell": {"a": 5.155}, "sites": [["Ni", "3c", 0, 0.5, 0.5], ["Mn", "1b", 0.5, 0.5, 0.5], ["S", "4e", 0.2584, 0.2584, 0.2584]]}}, "values": {"formation_energy_eV_per_atom": -0.529, "energy_above_hull_meV_per_atom": 115, "cohesive_energy_eV_per_atom": 4.15, "band_gap_eV": 0.0, "states_at_fermi_level_per_eV_per_atom": 0.43, "unenhanced_sommerfeld_coefficient_mJ_per_K2_per_mol_of_atoms": 1.02, "density_g_per_cm3": 4.41, "volume_Å3_per_atom": 16.91, "magnetic_order": "ferrimagnetic", "kind_of_order_is_decided_in_this_method": false, "net_moment_μB_per_formula_unit": 0.8, "dimensions_of_bonding": 3, "is_polar": false, "nearest_neighbours_Å": {"Mn–S": 2.17, "Ni–S": 2.2}, "neighbours": {"Ni": "4 S at 2.20 Å and 2 Mn at 2.57 Å [NiS₄ tetrahedron]", "Mn": "4 S at 2.17 Å and 6 Ni at 2.57 Å [MnS₄ tetrahedron]", "S": "1 Mn at 2.17 Å and 3 Ni at 2.20 Å"}, "shortest_distances_of_other_pairs_Å": {"Ni–Ni": 3.63}, "lowest_mixture_of_other_formulas": [{"formula": "NiS", "space_group": "P6_3/mmc", "share_of_atoms": 0.75, "formation_energy_eV_per_atom": -0.486}, {"formula": "MnS", "space_group": "F-43m", "share_of_atoms": 0.25, "formation_energy_eV_per_atom": -1.12, "structure_is_from": "the Materials Project"}], "energy_above_that_mixture_meV_per_atom": 115}, "notes_on_the_results": {"notes": ["Through its 4 S, Ni shares edges with 2 Mn, and corners with 8 Ni (Ni–S–Ni 111°). Through its 4 S, Mn shares edges with 6 Ni.", "The formation energy is relative to ferromagnetic fcc Ni, antiferromagnetic δ-Mn (lower in r²SCAN than its usual form) and orthorhombic S₈.", "The MnS in the mixture lies 45 meV per atom below its usual form, which is in space group Fm-3m (COD 9008675).", "The relaxed crystal is itself among the listed phases, one from Alexandria.", "The magnetic order is undecided, since the lowest states are too close to rank with confidence."]}, "run_times": {"relaxation_and_ground_state": ["The learned potential PET-OMat, first guess at the structure, which DFT may not use (8 atoms): 26 s on 4 vCPUs (AMD EPYC).", "r²SCAN single point, 16 runs: from 4 s (8 atoms, 256 k-points, light settings) to 2.2 min (16 atoms, 432 k-points, spin-polarised) on 4 vCPUs, summing to 6.8 min.", "r²SCAN single point, 2 runs (16 atoms, 128 k-points, spin-polarised, light settings): 9 to 14 s each on 16 vCPUs.", "r²SCAN relaxation, 6 runs: from 9 s (8 atoms, 250 k-points, 4 steps) to 67 s (16 atoms, 150 k-points, spin-polarised, 6 steps) on 4 vCPUs, summing to 2.6 min.", "r²SCAN single point, 2 runs (8 atoms, spin-polarised): 20 s (5×5×5 k-mesh) and 2.3 min (256 k-points, light settings) on 4 vCPUs.", "r²SCAN single point with band energies, 2 runs (8 atoms, 864 k-points, spin-polarised): 21 s (bands at 17 k-points) and 53 s (bands at 78 k-points) on 4 vCPUs (Intel Xeon).", "Together these used 61 vCPU-minutes."]}}